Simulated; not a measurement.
{"formula": "LuScO3", "space_group": "P6_3/mmc", "property": "Bader charges", "method": {"name": "r²SCAN, with Bader's analysis of the density", "program": "our DFT code", "known_error": "In our tests on over 100 crystals, our DFT code's and VASP's mean charges of an element differed by 0.01 e in the median, and by about 0.3 e at most, in perchlorates, where our DFT code's match a calculation with all the electrons."}, "notes": ["Sites are numbered by element in the order of the structure's list, and are given only where an element's atoms differ by 0.05 e or more.", "A Bader charge is not an oxidation state: in a salt it's usually smaller, and in an alloy it also counts how the atoms share the space.", "Our own script averages the atoms' charges, and gives any maximum of the density on a bond between two like atoms of a non-metal or metalloid to those atoms.", "The remaining notes are on the crystal's structure and ground state.", "The gap in r²SCAN is typically 20 to 30% too narrow, by our tests."], "caution": "The crystal's structure or ground state is in some doubt; see the notes after the results.", "values": {"mean_charges_e": {"Lu": 2.23, "Sc": 2.07, "O": -1.43}, "charges_of_unlike_sites_e": {"O1": -1.4, "O2": -1.45}, "mean_basin_volumes_Å3": {"Lu": 12.0, "Sc": 9.0, "O": 14.8}}, "structure": {"cell": {"a": 3.508, "c": 12.288}, "sites": [["Lu", "2a", 0, 0, 0], ["Sc", "2c", "1/3", "2/3", 0.25], ["O", "2b", 0, 0, 0.25], ["O", "4f", "1/3", "2/3", 0.0816]], "relaxed_in": "r²SCAN", "starting_structure": "a calculated one from the Alexandria database"}, "ground_state": {"method": "r²SCAN", "program": "our DFT code", "energy_above_hull_meV_per_atom": 59, "magnetic_order": "none"}, "notes_on_the_results": {"notes": ["The remaining notes are on the crystal's structure and ground state.", "Another structure of this formula, one from the Materials Project in space group Pnma, lies 16 meV per atom below the crystal."]}, "run_times": {"this_property": ["Our DFT code, r²SCAN single point with Bader charges (10 atoms, 363 k-points): 12 s on 4 vCPUs (AMD EPYC)."]}}